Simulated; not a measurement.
{"formula": "ScRh3Ga2", "space_group": "Cmmm", "property": "plasma frequency and Fermi velocity", "method": {"name": "r²SCAN", "program": "The DFT code and BoltzTraP2 26.3.1", "known_error": "In our tests on 28 metals, its plasma frequencies missed the measured ones by 13% in the median and were mostly too high, most of all in the magnets Fe and FeSn, at 1.7 and 2.6 times the measured."}, "notes": ["BoltzTraP2 interpolated the bands from 908 irreducible k-points. The sums over the Fermi surface are at 300 K, without spin–orbit coupling. The plasma frequency is Drude's, unscreened. All electrons are taken to have one mean free path λ, which isn't calculated. Correlations that make electrons heavier are left out."], "caution": "The crystal's structure or ground state is in some doubt; see the notes after the results.", "structure": {"cell": {"a": 4.26, "b": 12.729, "c": 3.183}, "sites": [["Sc", "2a", 0, 0, 0], ["Rh", "2c", 0.5, 0, 0.5], ["Rh", "4j", 0, 0.1726, 0.5], ["Ga", "4i", 0, 0.336, 0]], "relaxed_in": "r²SCAN", "starting_structure": "a calculated one from the Alexandria database"}, "values": {"plasma_frequency_eV": 3.67, "rms_fermi_velocity_1e5_m_per_s": 4.89, "resistivity_times_mean_free_path_1e-16_ohm_m2": 20.2, "lowest_plasma_frequency_eV": 2.99, "highest_plasma_frequency_eV": 4.31, "resistivity_times_mean_free_path_along_best_axis_1e-16_ohm_m2": 13.5, "resistivity_times_mean_free_path_along_worst_axis_1e-16_ohm_m2": 32.9}, "ground_state": {"method": "r²SCAN", "program": "dft", "energy_above_hull_meV_per_atom": 30, "magnetic_order": "none"}, "notes_on_the_results": {"notes": ["The plasma frequency is 4.31 eV along c, 3.61 along a and 2.99 along b, with a root mean square of 3.67. On their own k-mesh, these sums have 0.31 states per eV and atom at the Fermi level.", "The resistivity times λ is 13.5 × 10⁻¹⁶ Ω m² along c, 22.8 along a and 32.9 along b, with a harmonic mean of 20.2.", "The remaining notes are on the crystal's structure and ground state.", "Another structure of this formula, one built by analogy with a form of ScRh₃In₂, in space group P-3m1, lies 27 meV per atom below the crystal."]}, "run_times": {"this_property": ["r²SCAN single point with band energies, 3 runs (6 atoms, 480 k-points): from 16 s (bands at 152 k-points) to 22 s (bands at 320 k-points) on 4 vCPUs (AMD EPYC), summing to 56 s.", "r²SCAN single point with band energies, 2 runs (6 atoms, 480 k-points): 7 s (bands at 399 k-points) and 11 s (bands at 908 k-points) on 16 vCPUs (AMD EPYC).", "BoltzTraP2, band interpolation and Boltzmann transport, 3 runs (6 atoms): from 7 s (4 bands, 399 irreducible k-points) to 11 s (5 bands, 908 irreducible k-points) on 4 vCPUs (AMD EPYC), summing to 26 s.", "Together these used 10 vCPU-minutes."]}}